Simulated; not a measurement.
{"fragment": "CHCHCHC", "formula": "C4H3", "face": "IrAl(110)", "about": "Part of a network of reactions for the thermal atomic layer deposition of IrAl on itself. The slab was cut from the crystal at rev-vdW-DF2's lattice (a = 3.006 Å), and is 6.5 Å thick, with its lowest 50% of atoms held and Al and Ir outermost. In rev-vdW-DF2 it had the lowest surface energy, by only 1 to 3%, of 8 endings of 5 low-index faces that aren't polar, each in its smallest cell, at chemical potentials midway between those of the film's equilibria with its two neighbouring solids. In rev-vdW-DF2's tests of this slab with Cl, CO and an adatom, a finer k-mesh than the energies' moved an energy of adsorption by up to 0.04 eV (2.2%), a wider cell (where the site was the same) by 0.02 eV (1.0%), and more held layers by 0.08 eV (4.1%), where the percentages are of those energies' mean size.", "method": "Plane-wave PAW DFT. rev-vdW-DF2 made the structures and vibrations, from starts that learned potentials proposed, and r²SCAN+rVV10, optB88-vdW and RPBE are single points on those structures. optB88-vdW is close kin to rev-vdW-DF2, so their agreement shows little, and RPBE has no dispersion, so it binds large fragments too weakly. A star marks what is adsorbed. Each fragment is alone in its cell on a clean face, where a film that grows is crowded and rough. Energies are electronic, with no zero-point energy unless they say so. The slab is Al32Ir32, with its lowest 32 atoms held, in a cell of 1.02 nm² by 22.5 Å, with a dipole correction. Its k-mesh is 2×2 shifted for structures and 3×3 for energies, which are extrapolated from a Gaussian smearing of 0.2 eV. Each energy had a search for lower electronic states. rev-vdW-DF2's also tested for a magnet, and the other methods have spin only where it found one. Free molecules and solids were relaxed in rev-vdW-DF2 too, in cells and meshes of their own, and each method has one cutoff for them and the slab. Atoms count as bonded within 1.22 times the sum of their covalent radii plus 0.1 Å, and hollows of different stacking aren't told apart. Wavenumbers are with the slab held still, so by the reduced mass the stretch of a bond to one of its atoms is too low, by up to about half where that atom is much the lighter.", "search": "The learned potential PET-MAD relaxed 112 starts, which were made by docking it at random sites. It then tried 64 changes to the lowest. Another learned potential relaxed 144 more starts. DFT relaxed 5 of the proposed structures.", "known_errors": ["Against 9 binding energies of H, O and small molecules on Ru, Rh and Ir, derived from measurements, the mean absolute error was 0.33 eV (29% of the mean size) in rev-vdW-DF2, 0.49 (43%) in r²SCAN+rVV10, 0.33 (29%) in optB88-vdW and 0.29 (25%) in RPBE. In rev-vdW-DF2, all of them were too strong. RPBE's error is mostly that of NH₃ and two alkanes, which it binds too weakly or not at all. In rev-vdW-DF2, 7 differences between them of over 0.2 eV (0.61 on average) were 25% off, and 100% had the right sign. So rev-vdW-DF2 missed our pass mark (0.2 eV and 25%, with differences under 50% off and 85% right in sign). Trends between faces are barely tested. No measured case had a halogen, a precursor or a large ligand, or was on Mo or a compound.", "A random 75 early fragments were searched again, about three times as hard and from another seed. In rev-vdW-DF2 that found a state over 0.1 eV lower (3% of a mean formation energy) in 6 of them, by at most 0.8 eV. The larger ones among them had had about 50 to 65 starts on PET-MAD, where later ones have 112."], "first_starts_that_became_something_else_on_PET-MAD": {"cyclo[CCHCHCH]*": 3, "CHCHCCH*": 2, "cyclo[CCH(CH)CH]*": 1, "CHCCHC* + H*": 1}, "formation_energy_eV": {"reaction": "4 CH4(g) → CHCHCHC* + 6.5 H2(g)", "rev-vdW-DF2": 4.8, "r²SCAN+rVV10": 5.3, "optB88-vdW": 4.86, "RPBE": 6.03, "range": "1.23 eV, 23% of their mean size (0.50 eV without RPBE)", "signs": "agree"}, "in_rev-vdW-DF2": {"bonded": "C to 1 Al and 2 Ir; C to 1 Al and 1 Ir", "bonds_to_the_slab_Å": {"C1–Ir(s)": [1.97, 2.14], "C1–Al(s)": [2.13], "C6–Ir(s)": [2.1], "C6–Al(s)": [2.36]}, "own_bonds_Å": {"C1–C2": 1.39, "C2–H3": 1.09, "C2–C4": 1.42, "C4–H5": 1.09, "C4–C6": 1.39, "C6–H7": 1.1}, "bader_charge_e": -1.08, "bader_charges_e": {"C1": -0.71, "C2": -0.05, "H3": 0.06, "C4": -0.01, "H5": 0.04, "C6": -0.44, "H7": 0.03}, "work_function_eV": {"clean": 5.22, "with_it": 4.67}, "d_band_centre_of_the_bonded_atoms_when_clean_eV": -1.69, "largest_move_of_a_slab_atom_Å": 0.27, "wavenumbers_cm-1": "89 185 193 358 392 418 459 567 695 790 803 892 1042 1100 1190 1276 1392 1454 2984 3057 3073", "poses_and_their_eV_above_it_on_the_structures_mesh": [["C to 2 Al and 2 Ir; C to 1 Ir", 0.0], ["C to 1 Al and 2 Ir; C to 1 Al and 1 Ir", 0.0], ["C to 1 Al and 2 Ir; C to 1 Al; C to 1 Al and 1 Ir", 0.02], ["C to 1 Al and 2 Ir; C to 1 Ir; C to 1 Al and 1 Ir", 0.14]], "structure_Å": "C1 0.00 0.00 1.17; C2 -0.33 0.60 2.37; H3 -1.12 0.19 3.02; C4 0.48 1.71 2.72; H5 0.40 2.20 3.70; C6 1.41 2.10 1.77; H7 2.17 2.82 2.10; Al(s) -1.37 1.10 -0.03; Ir(s) 1.50 0.98 0.00; Ir(s) -0.22 -1.41 -0.18; Al(s) 0.50 3.45 0.06"}, "run_times": ["a search for a fragment's poses with the learned potential PET-MAD (71 atoms): 232 s on 16 vCPUs (AMD EPYC).", "relaxations with a learned potential, and not DFT (71 atoms): 16 s on one shared H100.", "rev-vdW-DF2 relaxation of a slab, 6 runs (64 to 71 atoms): 18 to 154 s each on 16 vCPUs (AMD EPYC, Intel Xeon).", "rev-vdW-DF2 single point on a slab, with a search for lower electronic states, 4 runs (64 to 71 atoms): 18 to 271 s each on 16 vCPUs (AMD EPYC, Intel Xeon).", "r²SCAN+rVV10 single point on a slab, with a search for lower electronic states, 2 runs (64 to 71 atoms): 67 to 91 s each on 16 vCPUs (AMD EPYC).", "optB88-vdW single point on a slab, with a search for lower electronic states, 2 runs (64 to 71 atoms): 24 to 40 s each on 16 vCPUs (AMD EPYC).", "RPBE single point on a slab, with a search for lower electronic states, 2 runs (64 to 71 atoms): 18 to 24 s each on 16 vCPUs (AMD EPYC).", "rev-vdW-DF2 force constants of an adsorbate by finite differences in the DFT code, 2 runs (71 atoms): 187 to 223 s each on 16 vCPUs (AMD EPYC)."]}